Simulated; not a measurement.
{"formula": "C16H13N3S", "space_group": "P-1", "property": "relaxed structure and formation energy", "method": {"name": "r²SCAN+rVV10", "program": "dft", "known_error": "On molecular and organic crystals with hydrogen in our tests, none with a Hubbard U, it put 14 formation energies 0.1 eV per atom below their measured enthalpies, and made volumes 5% too small, on average. Its competing phases and elements may have used any of our builds. Put on one zero, their energies agreed within 0.13 meV per atom in nine of ten, but about one magnetic run in fifty ended in another state."}, "notes": ["The hull is built from a list of measured and predicted phases of these elements, in the same method. Most of those were relaxed by a learned potential and then loosely by DFT, which in a few left the potential's cell as it was.", "The formation energy leaves out zero-point energy, which matters with so much hydrogen, and in our tests those of compounds rich in N–H bonds lay 0.06 to 0.19 eV per atom below their measured enthalpies.", "The cohesive energy is relative to free atoms, and not to free molecules.", "An organic compound can lie far above the hull and still keep, since its bonds change only over high barriers.", "The groups are judged by their atoms' distances, and leave out bonds to metals.", "A label such as C1 counts that element's sites, in the structure's order.", "The formation energy is relative to graphite, H₂ molecules, N₂ molecules and orthorhombic S₈.", "Our list of phases has no other structure of this formula, so none was compared.", "In a crystal of molecules, the gap in r²SCAN+rVV10 was typically 35 to 45% narrower than by G₀W₀ in our tests."], "values": {"formation_energy_eV_per_atom": 0.032, "energy_above_hull_meV_per_atom": 222, "cohesive_energy_eV_per_atom": 5.15, "band_gap_eV": 2.41, "gap_is_direct": false, "least_direct_gap_eV": 2.43, "density_g_per_cm3": 1.43, "volume_Å3_per_atom": 9.85, "magnetic_order": "none", "covalent_groups_of_non_metals_per_formula_unit": {"C16H13N3S": 1}, "dimensions_of_bonding": 0, "is_polar": false, "nearest_neighbours_Å": {"H–N": 1.01, "C–H": 1.08, "C–N": 1.16, "C–C": 1.39, "C–S": 1.76}, "neighbours": {"C1, C2, C4 and C9": "3 C at 1.40 to 1.50 Å", "C3 and C12": "1 N at 1.16 Å and 1 C at 1.41 Å (N–C–C 174 to 175°)", "C5": "2 C at 1.41 Å (121° apart) and 1 S at 1.76 Å", "C6": "1 N at 1.33 Å and 2 C at 1.42 Å", "C7": "3 H at 1.09 Å and 1 C at 1.50 Å", "C8": "3 C (2 at 1.41 and 1 at 1.42 Å)", "C10": "3 H at 1.09 Å and 1 S at 1.82 Å", "C11, C13, C14, C15 and C16": "1 H at 1.08 Å and 2 C at 1.39 to 1.40 Å (C–C–C 120 to 121°)", "H1, H2, H4, H5, H6, H8, H9, H10, H11, H12 and H13": "1 C at 1.08 to 1.09 Å", "H3 and H7": "1 N at 1.01 to 1.02 Å, facing 1 N at 2.03 to 2.09 Å (N–H···N 162 to 163°)", "N1 and N3": "1 C at 1.16 Å", "N2": "2 H at 1.01 and 1.02 Å (116° apart) and 1 C at 1.33 Å", "S": "2 C at 1.76 and 1.82 Å (104° apart)"}, "lowest_mixture_of_other_formulas": [{"formula": "C", "share_of_atoms": 0.47}, {"formula": "(NH4)2S", "space_group": "Fm-3m", "share_of_atoms": 0.333, "formation_energy_eV_per_atom": -0.377, "structure_is_from": "OQMD"}, {"formula": "NH3", "space_group": "P2_13", "share_of_atoms": 0.121, "formation_energy_eV_per_atom": -0.365, "structure_is_from": "the Materials Project"}, {"formula": "CH4", "space_group": "I-43m", "share_of_atoms": 0.076, "formation_energy_eV_per_atom": -0.258, "structure_is_from": "the Materials Project"}], "energy_above_that_mixture_meV_per_atom": 222}, "structure": {"cell": {"a": 8.438, "b": 8.98, "c": 10.701, "alpha": 60.58, "beta": 67.41, "gamma": 82.88}, "sites": [["C", "2i", 0.0231, 0.3305, 0.3328], ["C", "2i", 0.0404, 0.1974, 0.5886], ["C", "2i", 0.0681, 0.4692, 0.1807], ["C", "2i", 0.1073, 0.3156, 0.4295], ["C", "2i", 0.1149, 0.8997, 0.352], ["C", "2i", 0.1239, 0.7791, 0.6117], ["C", "2i", 0.1345, 0.1666, 0.692], ["C", "2i", 0.1934, 0.8913, 0.4496], ["C", "2i", 0.2682, 0.4252, 0.3572], ["C", "2i", 0.2438, 0.9189, 0.0594], ["C", "2i", 0.2953, 0.5194, 0.4203], ["C", "2i", 0.3537, 0.9825, 0.3877], ["C", "2i", 0.3982, 0.4347, 0.2232], ["C", "2i", 0.4486, 0.6192, 0.3522], ["C", "2i", 0.4224, 0.3745, 0.7793], ["C", "2i", 0.4485, 0.4664, 0.844], ["H", "2i", 0.0951, 0.2471, 0.7476], ["H", "2i", 0.1085, 0.033, 0.7832], ["H", "2i", 0.1446, 0.6942, 0.8213], ["H", "2i", 0.1303, 0.9137, 0.0365], ["H", "2i", 0.1958, 0.5149, 0.5231], ["H", "2i", 0.2729, 0.1918, 0.6271], ["H", "2i", 0.3073, 0.8429, 0.6651], ["H", "2i", 0.2739, 0.7899, 0.129], ["H", "2i", 0.3538, 0.9817, 0.9505], ["H", "2i", 0.3005, 0.3009, 0.8303], ["H", "2i", 0.3818, 0.3587, 0.1751], ["H", "2i", 0.3471, 0.4648, 0.9445], ["H", "2i", 0.4683, 0.6894, 0.4039], ["N", "2i", 0.0908, 0.5842, 0.0583], ["N", "2i", 0.1981, 0.77, 0.705], ["N", "2i", 0.4876, 0.0478, 0.3467], ["S", "2i", 0.2203, 0.0458, 0.1543]], "relaxed_in": "r²SCAN+rVV10", "before_relaxation": {"source": "a measured one from the Crystallography Open Database", "space_group": "P-1", "cell": {"a": 8.959, "b": 9.123, "c": 10.124, "alpha": 65.84, "beta": 68.36, "gamma": 88.75}, "sites": [["C", "2i", 0.0185, 0.3193, 0.3409], ["C", "2i", 0.0382, 0.1848, 0.5964], ["C", "2i", 0.0725, 0.4522, 0.1863], ["C", "2i", 0.1013, 0.302, 0.4388], ["C", "2i", 0.1131, 0.9094, 0.3468], ["C", "2i", 0.1293, 0.7812, 0.6066], ["C", "2i", 0.1308, 0.1571, 0.7002], ["C", "2i", 0.1937, 0.8939, 0.4459], ["C", "2i", 0.259, 0.411, 0.3695], ["C", "2i", 0.2694, 0.9257, 0.0489], ["C", "2i", 0.2819, 0.5118, 0.4351], ["C", "2i", 0.3531, 0.9834, 0.384], ["C", "2i", 0.3849, 0.4127, 0.2373], ["C", "2i", 0.4297, 0.6117, 0.3694], ["C", "2i", 0.4458, 0.3886, 0.7607], ["C", "2i", 0.4675, 0.4875, 0.8272], ["H", "2i", 0.1006, 0.227, 0.7551], ["H", "2i", 0.1043, 0.043, 0.7777], ["H", "2i", 0.167, 0.699, 0.799], ["H", "2i", 0.1723, 0.869, 0.0573], ["H", "2i", 0.1965, 0.5123, 0.5249], ["H", "2i", 0.2477, 0.1832, 0.6354], ["H", "2i", 0.295, 0.831, 0.67], ["H", "2i", 0.3301, 0.8459, 0.0981], ["H", "2i", 0.3382, 0.9914, 0.9375], ["H", "2i", 0.3448, 0.3206, 0.8046], ["H", "2i", 0.37, 0.3453, 0.1909], ["H", "2i", 0.3816, 0.4873, 0.9171], ["H", "2i", 0.4448, 0.6805, 0.4144], ["N", "2i", 0.1052, 0.56, 0.0655], ["N", "2i", 0.2077, 0.7637, 0.7018], ["N", "2i", 0.4815, 0.0457, 0.3436], ["S", "2i", 0.2096, 0.0563, 0.1478]]}}, "measured": ["Measured at 153 K: a = 8.959 Å, b = 9.123 Å, c = 10.124 Å, α = 65.84°, β = 68.36° and γ = 88.75° (Liu et al., Acta Crystallographica E, 2012; COD 2233445). The relaxed volume is 6.3% smaller. In the measured cell, the relaxed fractional coordinates put every atom but H within 0.26 Å of its measured place, and every H within 0.62 Å. A measured place of H is often rough, above all where it was found with X-rays, which hardly see H and put it too near the atom that it is bonded to."], "notes_on_the_results": {"notes": ["DFT reaches this structure both by itself and after a learned potential has taken the relaxation's first steps. No distortion of lower symmetry was looked for, except any that an order of spins or orbitals brings, so the crystal may be unstable against one.", "Its volume ends 6% smaller than in the measured structure from which it began. The calculation leaves out thermal and zero-point expansion.", "The strongest bonds, judged by their lengths, form separate C₁₆H₁₃N₃S groups, and the shortest contact between those is H–N at 2.03 Å. Between atoms other than H it is N–N at 3.01 Å.", "No moments survive from a start with parallel spins.", "The band gap is indirect, from Γ to the zone-boundary point k = (0, 0, 0.5). The least direct gap lies at the zone-boundary point k = (0, 0, 0.5). Here k is in the reciprocal axes of the conventional cell."]}, "run_times": {"relaxation_and_ground_state": ["The learned potential PET-MAD, first guess at the structure, which DFT may not use (66 atoms): 63 s on 4 vCPUs (AMD EPYC).", "r²SCAN+rVV10 single point, 2 runs (66 atoms, 18 k-points, spin-polarised): 16 to 26 s each on 16 vCPUs.", "r²SCAN+rVV10 relaxation, 5 runs (66 atoms): from 8 s (12 k-points, 2 steps) to 41 s (18 k-points, 15 steps) on 16 vCPUs, summing to 2.1 min.", "r²SCAN+rVV10 single point with band energies, 2 runs (66 atoms, 18 k-points): 14 s (bands at 14 k-points) and 26 s (bands at 76 k-points) on 16 vCPUs (AMD EPYC).", "Together these used 60 vCPU-minutes."]}}